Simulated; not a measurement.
{"formula": "Rh2PdSn", "space_group": "I4/mmm", "property": "Bader charges", "method": {"name": "r²SCAN, with Bader's analysis of the density", "program": "our DFT code", "known_error": "In our tests on over 100 crystals, our DFT code's and VASP's mean charges of an element differed by 0.01 e in the median, and by about 0.3 e at most, in perchlorates, where our DFT code's match a calculation with all the electrons."}, "notes": ["A Bader charge is not an oxidation state: in a salt it's usually smaller, and in an alloy it also counts how the atoms share the space.", "Our own script averages the atoms' charges, and gives any maximum of the density on a bond between two like atoms of a non-metal or metalloid to those atoms.", "Electrons between the atoms, as in an electride, count as an atom's unless the density has a maximum there.", "The values leave out spin–orbit coupling."], "caution": "The crystal's structure or ground state is in some doubt; see the notes after the results.", "values": {"mean_charges_e": {"Rh": -0.31, "Pd": -0.21, "Sn": 0.82}, "mean_basin_volumes_Å3": {"Rh": 15.9, "Pd": 15.2, "Sn": 14.8}}, "structure": {"cell": {"a": 4.118, "c": 7.277}, "sites": [["Rh", "4d", 0, 0.5, 0.25], ["Pd", "2a", 0, 0, 0], ["Sn", "2b", 0, 0, 0.5]], "relaxed_in": "r²SCAN", "starting_structure": "a calculated one from the Alexandria database"}, "ground_state": {"method": "r²SCAN", "program": "our DFT code", "energy_above_hull_meV_per_atom": 68, "magnetic_order": "ferromagnetic", "kind_of_order_is_decided_in_this_method": false}, "notes_on_the_results": {"notes": ["The remaining notes are on the crystal's structure and ground state.", "The magnetic order is undecided, since the lowest states are too close to rank with confidence. DFT often gives a metal weak moments that the real one lacks, so this one's may not be real."]}, "run_times": {"this_property": ["Our DFT code, r²SCAN single point with Bader charges (4 atoms, 3,456 k-points, spin-polarised): 1.9 min on 4 vCPUs (AMD EPYC)."]}}